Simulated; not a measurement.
{"reaction": "Zr(OMe)4(OH2) → Zr(OMe)4 + H2O", "what": "Loss of OH2 from aquatetramethoxozirconium as a neutral molecule, in the gas", "ligands": {"OMe": "methoxo", "OH2": "aqua"}, "about": "Each species is calculated as one uncharged molecule in vacuum, in its lowest form found, whatever its form in a real solid, liquid or vapour. Molecules are chosen to fill series, and some have never been made.", "series": ["Loss of OH2 from M(OMe)4(OH2) as a neutral molecule, in the gas", "Loss of L from Zr(OMe)4L as a neutral molecule, in the gas", "Loss of OH2 from Zr(OH2)Z4 as a neutral molecule, in the gas"], "method": {"program": "The DFT code, in Gaussian basis sets, with all electrons and scalar relativity (X2C).", "structures": "Shapes, conformers and spins were searched with the learned potential OrbMol-v2. The lowest few of each spin were then relaxed in PBE0-D3(BJ), which also gave the harmonic vibrations. That used x2c-TZVPPall on C and H, and the energies' basis on other atoms.", "energies": "Single points on those structures, each with a search for lower electronic states, in x2c-TZVPPall (quadruple zeta from K on) with added diffuse functions, and with no counterpoise correction. Open shells are unrestricted, and so is a singlet where that lowers it. Each species has the spin that is lowest in ωB97M-V, which is the main method. ωB97M(2) is a double hybrid.", "CCSD(T)": "On restricted Hartree–Fock orbitals, in x2c-TZVPPall, plus MP2's change on going to x2c-QZVPPall with added diffuse functions. Hf to Hg instead have cc-pwCVTZ-PP and cc-pwCVQZ-PP, with core potentials. The valence is correlated, with any shells just under it, and the rest is frozen. It isn't extrapolated to a complete basis.", "thermal_terms": "An ideal gas at 1 bar, of rigid rotors with PBE0-D3(BJ)'s unscaled harmonic vibrations. The entropy of modes under about 100 cm⁻¹ is damped by Grimme's formula. Only one conformer counts, so entropies and free energies of floppy molecules are rough. All the methods share these terms, and the spin–orbit shift.", "charges_and_bond_orders": "Intrinsic charges and spin populations come from the DFT code's own form of intrinsic atomic orbitals, and bond orders are Wiberg–Mayer indices in similar orbitals.", "spin_orbit_coupling": "Its shift is that of self-consistent two-component PBE0, in a triple-zeta basis with spin–orbit core potentials on heavy atoms. A light degenerate radical has its first-order lowering instead, and a free F, Cl or Br atom has its hydride's shift plus that lowering (an atom's from the DFT code's built-in PBE atom)."}, "check_against_measurements": "This reaction counts as unchecked, as the check had too few cases like it. On 25 measured binding enthalpies of neutral ligands (mostly CO on transition metals, and amines and ethers on group 13), ωB97M-V is off by a mean of 13 kJ/mol (12%), and misses the marks that were set beforehand.", "check_of_the_search": "Of 139 random reactions that were searched again, with 2.5 times the effort and other random starts, 0 of 263 species and 2 of 32 saddles came out over 4 kJ/mol lower. The largest fall in a barrier was 41 kJ/mol (13%). The reaction enthalpies moved by a mean of 0.1 kJ/mol (0.04%). That leaves out 1 whose repeat hadn't ended.", "products_less_reactants": {"enthalpy_at_298_K_kJ_per_mol": {"ωB97M-V": 41.1, "PBE0-D3(BJ)": 36.3, "r²SCAN-D4": 43.6, "ωB97M(2)": 40.2, "CCSD(T)": 40.4}, "agreement": "The 5 values agree on its sign. They span 7 kJ/mol, or 18% of ωB97M-V's.", "its_parts_kJ_per_mol": {"ωB97M-V electronic energy": 47.4, "spin–orbit shift": 0.0, "PBE0-D3(BJ) zero-point energy": -10.0, "heating to 298 K": 3.7}, "PBE0-D3(BJ)_entropy_at_298_K_J_per_mol_K": 130, "ωB97M-V_Gibbs_energy_at_1_bar_kJ_per_mol": {"298 K": 2, "500 K": -23, "700 K": -47}, "D3(BJ)_dispersion's_part_of_PBE0's_value_kJ_per_mol": 10.0}, "the_broken_bond_in_PBE0-D3(BJ)": {"ligand": "OH2", "distances_Å": {"Zr–O": 2.442}, "bond_order": 0.21, "relaxed_force_constant_N_per_m": 47, "ligand's_intrinsic_charge_e": 0.07, "ligand's_Bader_charge_e": 0.03, "electronic_energy_to_part_the_unrelaxed_fragments_kJ_per_mol": 73, "their_relaxation_afterwards_kJ_per_mol": {"the rest": -29, "the ligand": -1}}, "ceilings_on_the_rate": {"method": "A rough ceiling, as no path was searched: the equilibrium constant, times the rate at which the two products would rejoin if every collision of hard spheres 5 Å across did so, and at most kT/h. A barrier to rejoining, a change of spin or the need to line up makes the real rate lower, perhaps by powers of ten. It's the forward rate alone, in the high-pressure limit, so a small molecule at a reactor's pressure can be far slower, and a surface far faster. The rates aren't checked against measurements, and an error of 10 kJ/mol changes one 8-fold at 300 °C. The methods share their entropies, whose error can be tenfold too, and isn't in the spread.", "200 °C": {"log10_of_the_rate_per_s": {"ωB97M-V": 12.1, "PBE0-D3(BJ)": 12.7, "r²SCAN-D4": 11.9, "ωB97M(2)": 12.2, "CCSD(T)": 12.2}, "spread_across_methods_in_powers_of_ten": 0.8, "in_ωB97M-V": {"set_by": "the products' parting", "ΔH_kJ_per_mol": 39, "log10_of_the_prefactor_of_exp(−ΔH/RT)_per_s": 16.5}}, "300 °C": {"log10_of_the_rate_per_s": {"ωB97M-V": 12.8, "PBE0-D3(BJ)": 13.1, "r²SCAN-D4": 12.6, "ωB97M(2)": 12.9, "CCSD(T)": 12.9}, "spread_across_methods_in_powers_of_ten": 0.5, "at the cap that kT/h sets": ["PBE0-D3(BJ)"], "in_ωB97M-V": {"set_by": "the products' parting", "ΔH_kJ_per_mol": 38, "log10_of_the_prefactor_of_exp(−ΔH/RT)_per_s": 16.3}}, "400 °C": {"log10_of_the_rate_per_s": {"ωB97M-V": 13.1, "PBE0-D3(BJ)": 13.1, "r²SCAN-D4": 13.1, "ωB97M(2)": 13.1, "CCSD(T)": 13.1}, "spread_across_methods_in_powers_of_ten": 0.0, "at the cap that kT/h sets": ["ωB97M-V", "PBE0-D3(BJ)", "ωB97M(2)", "CCSD(T)"]}}, "species": [{"species": "Zr(OMe)4(OH2)", "name": "aquatetramethoxozirconium", "formula": "C4H14O5Zr", "spin": "singlet", "starts_relaxed": {"by the learned potential": 56, "by DFT, until clearly higher": 4}, "in_PBE0-D3(BJ)": {"bonds_to_the_centre": [{"ligand": "OMe", "count": 2, "distances_Å": {"Zr–O": 1.931}, "bond_order": 0.94, "relaxed_force_constant_N_per_m": 332, "ligand's_intrinsic_charge_e": -0.4}, {"ligand": "OMe", "count": 2, "distances_Å": {"Zr–O": 1.984}, "bond_order": 0.81, "relaxed_force_constant_N_per_m": 169, "ligand's_intrinsic_charge_e": -0.46}, {"ligand": "OH2", "count": 1, "distances_Å": {"Zr–O": 2.442}, "bond_order": 0.21, "relaxed_force_constant_N_per_m": 47, "ligand's_intrinsic_charge_e": 0.07}], "angles_degrees": {"O–Zr–O": [73, 74, 86, 101, 105, 114, 117, 169]}, "centre's_charge_e": {"intrinsic": 1.63, "Bader": 2.65}, "dipole_moment_D": 0.91, "highest_filled_level_eV": -7.41, "orbital_gap_eV": 7.05, "zero_point_energy_kJ_per_mol": 499.9, "entropy_at_298_K_J_per_mol_K": 583, "strongest_harmonic_infrared_bands_[cm⁻¹,km/mol]": [[492, 543], [570, 288], [1157, 665], [1208, 700], [2994, 391]], "atoms_Å": "Zr 0.000 0.000 0.000; C 3.255 0.027 -0.418; O 1.929 0.076 -0.020; H 3.803 -0.736 0.145; H 3.748 0.991 -0.247; H 3.337 -0.212 -1.485; C -1.458 -2.762 0.567; O -0.818 -1.796 -0.206; H -2.435 -3.014 0.138; H -0.863 -3.682 0.608; H -1.621 -2.419 1.595; C -1.680 2.591 -0.727; O -0.955 1.431 -0.991; H -2.662 2.552 -1.212; H -1.153 3.474 -1.107; H -1.844 2.734 0.348; C -0.670 0.745 3.144; O -0.488 0.421 1.810; H -1.299 1.636 3.246; H 0.290 0.948 3.632; H -1.158 -0.075 3.681; O 0.168 -0.566 -2.369; H -0.423 0.133 -2.676; H -0.360 -1.371 -2.313"}}, {"species": "Zr(OMe)4", "name": "tetramethoxozirconium", "formula": "C4H12O4Zr", "spin": "singlet", "starts_relaxed": {"by the learned potential": 32, "by DFT, until clearly higher": 1}, "in_PBE0-D3(BJ)": {"bonds_to_the_centre": [{"ligand": "OMe", "count": 4, "distances_Å": {"Zr–O": 1.925}, "bond_order": 0.95, "relaxed_force_constant_N_per_m": 377, "ligand's_intrinsic_charge_e": -0.4}], "angles_degrees": {"O–Zr–O": [109, 110]}, "centre's_charge_e": {"intrinsic": 1.61, "Bader": 2.65}, "dipole_moment_D": 0.03, "highest_filled_level_eV": -7.53, "orbital_gap_eV": 7.26, "zero_point_energy_kJ_per_mol": 433.3, "entropy_at_298_K_J_per_mol_K": 524, "strongest_harmonic_infrared_bands_[cm⁻¹,km/mol]": [[217, 103], [521, 440], [1214, 2109], [3001, 506], [3067, 322]], "atoms_Å": "Zr 0.000 0.000 0.000; C -1.742 -0.353 2.793; O -1.010 -0.211 1.626; H -2.672 -0.900 2.606; H -1.169 -0.903 3.548; H -2.002 0.626 3.211; C -1.536 -1.560 -2.483; O -0.898 -0.911 -1.440; H -0.898 -2.345 -2.902; H -2.468 -2.024 -2.142; H -1.782 -0.857 -3.287; C 3.031 -1.268 0.408; O 1.761 -0.743 0.234; H 3.212 -2.089 -0.294; H 3.156 -1.656 1.424; H 3.796 -0.502 0.240; C 0.242 3.221 -0.722; O 0.145 1.873 -0.421; H 1.284 3.504 -0.905; H -0.339 3.462 -1.619; H -0.137 3.833 0.103"}}, {"species": "H2O", "name": "water", "formula": "H2O", "smiles": "O", "spin": "singlet"}], "run_times": ["search over shapes, conformers and spins, with the learned potential OrbMol-v2, 3 runs (3 to 24 atoms): 13 to 484 s each on 4 vCPUs (AMD EPYC).", "PBE0-D3(BJ) relaxations and vibrations, in the DFT code, 2 runs (21 to 24 atoms): 233 to 499 s each on 8 vCPUs (AMD EPYC).", "single points in four functionals, with PBE0's charges and bond orders, in the DFT code, 2 runs (21 to 24 atoms): 159 to 230 s each on 8 vCPUs (AMD EPYC).", "PBE0-D3(BJ) relaxations and vibrations, in the DFT code (3 atoms): 7 s on 4 vCPUs (AMD EPYC).", "single points in four functionals, with PBE0's charges and bond orders, in the DFT code (3 atoms): 13 s on 4 vCPUs (AMD EPYC).", "PBE0 single points without and with spin–orbit coupling, in the DFT code, 2 runs (21 to 24 atoms): 18 to 23 s each on 8 vCPUs (AMD EPYC).", "CCSD(T) in a triple-zeta basis, and MP2 in a quadruple-zeta one, in the DFT code (24 atoms): 33 s on one H200.", "CCSD(T) in a triple-zeta basis, and MP2 in a quadruple-zeta one, in the DFT code (21 atoms): 537 s on 32 vCPUs (AMD EPYC).", "PBE0 single points without and with spin–orbit coupling, in the DFT code (3 atoms): 3 s on 4 vCPUs (AMD EPYC).", "CCSD(T) in a triple-zeta basis, and MP2 in a quadruple-zeta one, in the DFT code (3 atoms): 3 s on 4 vCPUs (AMD EPYC).", "PBE0-D3(BJ) single points of the two unrelaxed fragments, in the DFT code (21 atoms): 20 s on 8 vCPUs (AMD EPYC)."]}